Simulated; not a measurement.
{"property": "formation energy and charge levels of a defect in a 2D semiconductor or insulator", "host": "monolayer HfS₂ (1T)", "formula": "HfS2", "defect": "Se on a site of S beside a vacancy on a site of S in the same plane of atoms", "symbol": "Se_S–v_S", "series": ["Atoms on a site of S, beside a vacancy on a site of S in the same plane of atoms, in monolayer HfS₂, with what is put in changing", "Monolayers with Se on the site of an anion beside a vacancy on the site of an anion in the same plane of atoms, with the host changing"], "method": "Plane-wave PAW DFT in our DFT code, on a free-standing monolayer that repeats only in its plane, with no symmetry and no vibrations. r²SCAN+rVV10 made 63 rough relaxations in a cell of 36 sites at one k-point, from different sites, remade bonds, random moves and net spins, and from the lowest neutral shapes among 120 relaxations in a learned potential. The search had no starts from the learned potential PET-MAD. In 3,051 other cases its starts gave a neutral form over 0.1 eV (4% of a typical gap) below the other first starts' in 1.0%, and such a form of another defect in 2.4%. That test covered only neutral states. r²SCAN+rVV10 relaxed the lowest few at each charge in the main cell of 108 sites at Γ, and HSE06, which has no dispersion here, relaxed the lowest few of those, and each charge's shape at the next. r²SCAN+rVV10 also tried HSE06's lowest. rev-vdW-DF2 relaxed only r²SCAN+rVV10's lowest, or failing that HSE06's. Each of these three functionals has its own lattice, which is held. Forces were brought under 0.025 eV/Å. The charges from −2 to +2 were tried. The screened hybrid is a single point on HSE06's structure. It is r²SCAN with a share of exact exchange that follows the sheet's calculated screening, from 10% at short range to 100% at long range. Spin–orbit coupling is only in the values that name it, which are single points with any moment along the normal. Each listed charge's lowest state in the main cell was tested by our DFT code's search for lower electronic states. A charged cell is corrected to a lone defect by our own form of the dielectric-slab correction (after Komsa and others, Phys. Rev. X 4, 031044), with r²SCAN+rVV10's static polarisabilities and the far atoms' potentials.", "lab_check_and_known_error": "This kind missed its lab check for levels, sites and ionisation energies, and passed it for the type of doping. The levels were measured by tunnelling in Mo and W dichalcogenides on substrates, while these sheets are free, and are themselves uncertain by 0.1 to 0.35 eV. With spin–orbit shifts added, HSE06's one-electron levels missed 21 measured depths by 0.30 eV on average (14% of the gap, against a mark of 10%), mostly by being shallower, and ordered 87% of clearly different pairs rightly. Its charge transition levels missed 12 by 0.29 eV (15%), the screened hybrid's by 0.27 (14%), and both ordered only 55% rightly. HSE06 had the measured type of doping in 24 of 26 cases, and the site, shape or spin in 10 of 14, some of them measured on thicker crystals, and two hosts' ionisation energies missed by 3% on average. Before doubtful measurements were set aside those were 25 of 29, 10 of 15 and, for three hosts, 6%. No formation energy was checked against a measurement. In r²SCAN+rVV10, and mostly in Mo and W dichalcogenides, a cell about twice as large moved formation energies and levels by 0.02 eV on average (under 1% of the mean energy or gap), though a shallow carrier's can move by 0.2. In that functional VASP repeated 49 formation energies to 0.02 eV on average (0.7% of their mean size), and 99 levels to under 0.01 eV (0.3% of the gap). In 59 cases from across this kind, a search with three times the starts found an HSE06 state that was over 0.1 eV lower (4% of a typical gap) at 10 of 195 charges, by up to 0.85 eV, though at none in a Mo or W dichalcogenide.", "definitions": "A defect counts as named while its guests stay near their sites and no other atom leaves its own by most of a bond. Other defects of the same atoms, such as swaps, weren't searched in full. Charge transition levels are thermodynamic, between the lowest shapes and spins found at each charge, and include the weakly screened energy of charging a sheet in vacuum. Of the band gaps, only the screened hybrid's and G₀W₀'s have that energy too, so a level just beyond another method's edge (a negative depth) can be inside a free sheet's gap. The screened hybrid's depths can be a few tenths of an eV too large, as its gap is mostly wider than G₀W₀'s and lacks spin–orbit coupling. A substrate or a dielectric would narrow the gap, and make donors and acceptors shallower. A carrier spreads over the cell if its mean weight on the outer half of the atoms is over 60% of that on all. A charge that is only such a carrier isn't counted, and a method that doesn't hold a charge has no value for its levels. A defect that is positive at mid-gap acts as a donor, and one that is negative as an acceptor, while a neutral one may still be a deep trap. There two charges are given where a level lies within 0.1 eV, and a neutral defect's spread carrier counts as given up. The screening length is 2π times the in-plane polarisability. One-electron levels are Kohn–Sham eigenvalues above that method's valence band, aligned by the far atoms with no charge correction. They're among the ten bands on either side of the last filled one, less those that spread over the cell. Without spin or spin–orbit coupling each holds two electrons. HSE06's solid reservoirs have r²SCAN+rVV10's cells, which are scaled to its own minimum unless they hold layers, chains or molecules. In a limit that is rich in one of the host's elements, the monolayer sets the other's, and no further compound is considered. A method in which the monolayer is unstable against its elements has no such limits. Heights count from the bent sheet, and nearest atoms are in Å from the defect's middle, with z along the normal. Moments are Hirshfeld's. A small v is a vacancy.", "notes": ["Se_S–v_S(0) has another spin within 0.05 eV in HSE06, so its spin is undecided.", "At the charge -1, r²SCAN+rVV10 didn't hold a further electron at the defect.", "At the charge -2, r²SCAN+rVV10 didn't hold a further electron at the defect."], "host_values": {"lattice_constants_Å": {"HSE06": [3.649], "r²SCAN+rVV10": [3.633], "rev-vdW-DF2": [3.629]}, "bonds_in_HSE06_Å": {"Hf–S": [2.55]}, "band_gap_eV": {"HSE06": 2.18, "screened hybrid": 3.05, "r²SCAN+rVV10": 1.63, "rev-vdW-DF2": 1.22, "r²SCAN+rVV10 with spin–orbit coupling": 1.56, "G₀W₀ from r²SCAN, on HSE06's structure": 3.04}, "valence_band_from_the_vacuum_eV": {"HSE06": -7.06, "screened hybrid": -7.5, "r²SCAN+rVV10": -6.71, "rev-vdW-DF2": -6.52, "r²SCAN+rVV10 with spin–orbit coupling": -6.64}, "static_screening_length_in_r²SCAN+rVV10_Å": 101.8, "carriers_trapped_by_the_perfect_sheet": {"about": "In the same cells and methods, the sheet with no defect was searched for a pair of holes or of electrons that traps itself, from joined atoms and broken bonds, and in HSE06 for a single carrier, from a few distortions. A positive depth means that they are lower trapped than in the band, and a negative one that the state is metastable. No barrier to trapping was calculated, and none of this was checked against a measurement.", "states": [{"carriers": "two holes", "structure_in_HSE06": "Of the host's atoms, these have drawn together: S–S from 3.65 to 2.09 Å. Of the host's atoms, these have drawn apart: Hf–S from 2.55 to 3.66 Å (×2). The sheet bends by 0.2 Å across the cell.", "transition": "(+2/0)", "above_the_valence_band_eV": {"HSE06": -0.27, "screened hybrid": 0.06, "r²SCAN+rVV10": -0.7}}]}, "formation_energy_eV_per_formula_unit": {"HSE06": -5.32, "r²SCAN+rVV10": -5.21, "rev-vdW-DF2": -4.72}}, "formation_energy_when_neutral_eV": {"caution": "Some of these results are doubtful; see the notes after them.", "from solid Se (P3_121) and α-S": {"HSE06": 4.36, "r²SCAN+rVV10": 4.31, "rev-vdW-DF2": 3.74}, "on the two limits": "They are lower bounds, since a guest's own compounds with the host's elements may form first, which can raise them by several eV.", "Hf-rich, with Se from solid Se (P3_121)": {"HSE06": -0.95, "r²SCAN+rVV10": -0.9, "rev-vdW-DF2": -0.97}, "S-rich, with Se from solid Se (P3_121)": {"HSE06": 4.36, "r²SCAN+rVV10": 4.31, "rev-vdW-DF2": 3.74}, "notes_on_the_results": {"caution": ["A carrier spreads over the cell, so this value depends on the cell's size. In r²SCAN+rVV10 it moves by +0.25 eV from Γ to the zone's boundary."]}}, "energy_to_part_it_into_its_two_neutral_defects_eV": {"HSE06": 0.01, "r²SCAN+rVV10": 0.01, "rev-vdW-DF2": 0.01}, "charge_with_the_Fermi_level_at_mid_gap": {"HSE06": "+2", "screened hybrid": "+2", "r²SCAN+rVV10": "+2", "rev-vdW-DF2": "+2 or +1"}, "charges_stable_within_the_gap": {"HSE06": [2, 1, 0], "screened hybrid": [2, 1, 0]}, "charge_transition_levels": [{"transition": "(+2/+1)", "caution": "Some of these results are doubtful; see the notes after them.", "from_the_vacuum_eV": {"HSE06": -5.5, "screened hybrid": -5.48, "r²SCAN+rVV10": -5.67, "rev-vdW-DF2": -5.88, "r²SCAN+rVV10 with spin–orbit coupling": -5.67}, "above_the_valence_band_eV": {"HSE06": 1.55, "screened hybrid": 2.02, "r²SCAN+rVV10": 1.04, "rev-vdW-DF2": 0.64, "r²SCAN+rVV10 with spin–orbit coupling": 0.98}, "below_the_conduction_band_eV": {"HSE06": 0.63, "screened hybrid": 1.04, "r²SCAN+rVV10": 0.59, "rev-vdW-DF2": 0.58, "r²SCAN+rVV10 with spin–orbit coupling": 0.59}, "notes_on_the_results": {"caution": ["A carrier spreads over the cell, so this is a shallow, band-like level whose depth is mostly set by the cell's size, above all in the screened hybrid. In r²SCAN+rVV10 it moves by +0.08 eV from Γ to the zone's boundary."]}}, {"transition": "(+1/0)", "caution": "Some of these results are doubtful; see the notes after them.", "from_the_vacuum_eV": {"HSE06": -5.14, "screened hybrid": -5.11, "r²SCAN+rVV10": -5.31, "rev-vdW-DF2": -5.52, "r²SCAN+rVV10 with spin–orbit coupling": -5.3}, "above_the_valence_band_eV": {"HSE06": 1.91, "screened hybrid": 2.38, "r²SCAN+rVV10": 1.4, "rev-vdW-DF2": 1.0, "r²SCAN+rVV10 with spin–orbit coupling": 1.34}, "below_the_conduction_band_eV": {"HSE06": 0.27, "screened hybrid": 0.67, "r²SCAN+rVV10": 0.23, "rev-vdW-DF2": 0.22, "r²SCAN+rVV10 with spin–orbit coupling": 0.23}, "notes_on_the_results": {"caution": ["A carrier spreads over the cell, so this is a shallow, band-like level whose depth is mostly set by the cell's size, above all in the screened hybrid. In r²SCAN+rVV10 it moves by +0.09 eV from Γ to the zone's boundary."]}}], "agreement_of_the_methods": "HSE06, r²SCAN+rVV10 and rev-vdW-DF2 agree on the sign of the formation energy from the elements, and span 0.62 eV, or 14% of the largest. HSE06, screened hybrid, r²SCAN+rVV10 and rev-vdW-DF2 agree on its charge at mid-gap, though a level lies close to there. From the vacuum, the 4 functionals' (+2/+1) levels span 0.40 eV, or 18% of HSE06's gap. From the vacuum, the 4 functionals' (+1/0) levels span 0.41 eV, or 19% of HSE06's gap.", "states": [{"charge": 2, "method": "HSE06", "net_spin_μB": 0, "structure": "One Se lies 0.14 Å outwards and 0.14 Å sideways from a site of S, with 3 Hf at 2.62, 2.70 and 2.72 Å. A site of S is empty, and around it Hf–Hf is 4.18 and 4.21 (×2) Å, against 3.65 Å in the perfect sheet. The two sites are 3.65 Å apart, in one plane of atoms. The sheet bends by 0.2 Å across the cell.", "Bader_charges_e": ["Se -1.04"], "one_electron_levels_in_the_gap_eV": {"HSE06": [], "r²SCAN+rVV10 with spin–orbit coupling": []}, "charge_correction_eV": 1.88, "nearest_atoms": ["Se 0.86 -1.54 1.46", "Hf -0.87 -0.88 -0.39", "Hf 1.02 -3.84 0.02", "Hf 2.82 -0.56 -0.11", "Hf 1.25 2.75 -0.42", "Hf -2.96 2.75 -0.43", "S -2.62 -1.58 1.25", "S -2.68 4.58 1.23", "S 0.97 4.59 1.23", "S -4.42 1.59 1.23", "S 2.77 -2.71 -1.46", "S 2.71 1.61 1.25", "S 0.91 0.50 -1.51", "S -0.85 3.57 -1.54", "S -2.63 0.51 -1.54", "S 4.59 -1.59 1.37", "S -0.88 -4.77 1.43", "S 2.81 -4.78 1.45", "S -0.85 -2.89 -1.61"]}, {"charge": 1, "method": "HSE06", "net_spin_μB": 1, "structure": "One Se lies 0.14 Å outwards and 0.13 Å sideways from a site of S, with 3 Hf at 2.62, 2.69 and 2.73 Å. A site of S is empty, and around it Hf–Hf is 4.19 and 4.21 (×2) Å, against 3.65 Å in the perfect sheet. The two sites are 3.65 Å apart, in one plane of atoms. The sheet bends by 0.2 Å across the cell.", "Bader_charges_e": ["Se -1.05"], "electrons_spread_over_the_cell": 1, "one_electron_levels_in_the_gap_eV": {"HSE06": [], "r²SCAN+rVV10 with spin–orbit coupling": []}, "charge_correction_eV": 0.51, "nearest_atoms": ["Se 0.86 -1.54 1.48", "Hf -0.88 -0.88 -0.37", "Hf 2.82 -0.56 -0.09", "Hf 1.02 -3.84 0.02", "Hf 1.25 2.75 -0.39", "Hf -2.97 2.75 -0.40", "S -2.63 -1.58 1.27", "S 0.91 0.51 -1.48", "S 2.77 -2.70 -1.45", "S -2.69 4.60 1.25", "S 0.97 4.60 1.25", "S -4.43 1.59 1.24", "S -0.86 3.57 -1.51", "S 2.72 1.62 1.27", "S -2.63 0.51 -1.52", "S 4.59 -1.59 1.39", "S 2.80 -4.78 1.46", "S -0.88 -4.78 1.43", "S -0.85 -2.88 -1.61"]}, {"charge": 0, "method": "HSE06", "net_spin_μB": 0, "structure": "One Se lies 0.14 Å outwards and 0.12 Å sideways from a site of S, with 3 Hf at 2.62, 2.69 and 2.73 Å. A site of S is empty, and around it Hf–Hf is 4.19 and 4.21 (×2) Å, against 3.65 Å in the perfect sheet. The two sites are 3.65 Å apart, in one plane of atoms. The sheet bends by 0.2 Å across the cell.", "Bader_charges_e": ["Se -1.06"], "electrons_spread_over_the_cell": 2, "one_electron_levels_in_the_gap_eV": {"HSE06": [], "r²SCAN+rVV10 with spin–orbit coupling": []}, "nearest_atoms": ["Se 0.86 -1.54 1.48", "Hf -0.88 -0.88 -0.35", "Hf 2.82 -0.55 -0.08", "Hf 1.01 -3.84 0.01", "Hf 1.25 2.76 -0.37", "Hf -2.97 2.76 -0.38", "S -2.63 -1.58 1.28", "S 0.90 0.51 -1.47", "S -0.86 3.57 -1.49", "S 2.77 -2.69 -1.45", "S -2.70 4.61 1.27", "S -2.63 0.52 -1.50", "S 0.97 4.61 1.27", "S -4.44 1.60 1.26", "S 2.72 1.62 1.28", "S 4.59 -1.59 1.39", "S 2.80 -4.78 1.47", "S -0.88 -4.78 1.43", "S -0.85 -2.87 -1.61"], "next_states_found": [{"higher_by_eV": {"HSE06": 0.01}, "net_spin_μB": 2, "structure": "One Se lies 0.15 Å outwards and 0.12 Å sideways from a site of S, with 3 Hf at 2.62, 2.69 and 2.74 Å. A site of S is empty, and around it Hf–Hf is 4.20 (×2) and 4.21 Å, against 3.65 Å in the perfect sheet. The two sites are 3.65 Å apart, in one plane of atoms. The sheet bends by 0.2 Å across the cell."}, {"higher_by_eV": {"HSE06": 0.2}, "net_spin_μB": 0, "structure": "One Se lies 0.18 Å outwards and 0.14 Å sideways from a site of S, with 3 Hf at 2.67 (×2) and 2.71 Å. A site of S is empty, and around it Hf–Hf is 3.54 and 3.56 (×2) Å, against 3.65 Å in the perfect sheet. The two sites are 3.65 Å apart, in one plane of atoms."}]}], "lowest_neutral_shapes_of_the_search": [{"method": "r²SCAN+rVV10, roughly, in the small cell", "above_the_lowest_eV": 0.0, "net_spin_μB": 0, "structure": "One Se lies 0.18 Å outwards and 0.08 Å sideways from a site of S, with 3 Hf at 2.63, 2.67 and 2.73 Å. A site of S is empty, and around it Hf–Hf is 4.20 (×2) and 4.23 Å, against 3.63 Å in the perfect sheet. The two sites are 3.64 Å apart, in one plane of atoms."}, {"method": "r²SCAN+rVV10, roughly, in the small cell", "above_the_lowest_eV": 0.02, "net_spin_μB": 2, "structure": "One Se lies 0.18 Å outwards and 0.12 Å sideways from a site of S, with 3 Hf at 2.66 (×2) and 2.71 Å. A site of S is empty, and around it Hf–Hf is 3.84 (×2) and 3.89 Å, against 3.63 Å in the perfect sheet. The two sites are 3.64 Å apart, in one plane of atoms."}], "run_times": ["r²SCAN+rVV10 single point in our DFT code (36 atoms): 14 s on 4 vCPUs (AMD EPYC).", "r²SCAN+rVV10 rough relaxations of the search, up to eight in turn, in our DFT code, 14 runs (35 atoms): 66 to 937 s each on 4 vCPUs (AMD EPYC 9755).", "relaxations with a learned potential, and not DFT (35 atoms): 3 s on one shared H100.", "r²SCAN+rVV10 single point in our DFT code, 5 runs (107 to 108 atoms): 43 to 225 s each on 16 vCPUs (AMD EPYC, AMD EPYC 9755).", "r²SCAN+rVV10 relaxation in our DFT code, 9 runs (107 atoms): 130 to 485 s each on 16 vCPUs (AMD EPYC 9755).", "HSE06 single point in our DFT code (108 atoms): 17 s on one H200.", "HSE06 relaxation in our DFT code, 5 runs (107 atoms): 13 to 18 s each on one H100.", "HSE06 search for a lower electronic state in our DFT code, 3 runs (107 atoms): 38 to 90 s each on one H100.", "r²SCAN+rVV10 search for a lower electronic state in our DFT code, 3 runs (107 atoms): 405 to 829 s each on 16 vCPUs (AMD EPYC 9755).", "screened hybrid single point in our DFT code (108 atoms): 38 s on one H200.", "screened hybrid single point with a search for a lower electronic state in our DFT code, 3 runs (107 atoms): 45 to 126 s each on one H100.", "rev-vdW-DF2 single point in our DFT code (108 atoms): 30 s on 16 vCPUs (AMD EPYC).", "rev-vdW-DF2 relaxation with a search for a lower electronic state in our DFT code, 3 runs (107 atoms): 97 to 303 s each on 16 vCPUs (AMD EPYC 9755).", "r²SCAN+rVV10 spin–orbit single point in our DFT code (108 atoms): 22 s on one H100.", "r²SCAN+rVV10 spin–orbit single point with a search for a lower electronic state in our DFT code, 3 runs (107 atoms): 21 to 36 s each on one H100."]}